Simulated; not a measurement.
{"formula": "ZrNiRu2B", "space_group": "P4/mmm", "property": "optical response and colour of a metal", "method": {"name": "r²SCAN", "program": "dft", "known_error": "In our tests on 21 metals, its reflectance near 633 nm missed the measured one by 4 percentage points in the median, but by 19 to 28 in copper, TiN and AuAl₂, and in an earlier test by 38 in VN."}, "notes": ["The spectrum is that of independent particles, without local fields or spin–orbit coupling. The free electrons' damping isn't calculated, but taken as 0.1 eV. The transitions between bands are smeared by 0.1 eV, and their lifetimes, which would smooth peaks and dips, are left out.", "A reflectance is a flat surface's at normal incidence, and the colour is that of its mirror reflection in daylight. They and ε are means over polarisations. The film is free-standing and has that mean ε, and the sunlight is AM1.5G. The sphere is far smaller than the wavelength, and a value for a range is a mean over photon energy. The dip is the lowest clear local minimum from 390 to 750 nm, and its place is only rough.", "These are the figures of the magnetic order that is given, and can change much with that order. The plasma energy and colour can be far off if the moments are false.", "The lowest plasmon is taken as the first energy at which ε₁ rises through zero with an ε₂ under 2, or under 5 if that zero is sharp. The strongest peak of energy loss can lie far higher. Over 8 eV ε₁ often grazes zero, so the plasmon can be many eV wide, and another zero could have counted. Its energy hasn't been tested against measurement."], "caution": "The crystal's structure or ground state is in some doubt; see the notes after the results.", "values": {"unscreened_plasma_energy_of_free_electrons_eV": 3.16, "least_unscreened_plasma_energy_over_polarisations_eV": 2.2, "polarisation_of_plasmon_and_onset": "across c", "lowest_plasmon_eV": 14.36, "interband_onset_eV": null, "reflectance_percent": {"450 nm": 52, "550 nm": 55, "633 nm": 51, "650 nm": 50}, "permittivity_at_633_nm": {"ε1": 17, "ε2": 23}, "dip_in_reflectance": {"wavelength_nm": 660, "reflectance_percent": 50}, "interband_ε2": {"0.5 eV": 13, "0.75 eV": 14, "1 eV": 18, "1.25 eV": 27, "1.5 eV": 26, "2 eV": 23, "3 eV": 28, "5 eV": 11}, "colour_CIELAB": {"L*": 78, "a*": -2, "b*": 1, "C*": 2}, "sunlight_absorbed_by_an_opaque_piece_percent": 47, "daylight_through_a_10_nm_film_percent": 16, "width_of_hyperbolic_range_eV": 0.02, "absorption_of_a_small_sphere_in_water_um2_per_um3": {"400 to 700 nm": 7.5, "700 to 1350 nm": 3.2}, "mean_interband_ε2_from_800_to_2500_nm": 20}, "structure": {"cell": {"a": 4.136, "c": 3.844}, "sites": [["Zr", "1a", 0, 0, 0], ["Ni", "1c", 0.5, 0.5, 0], ["Ru", "2e", 0, 0.5, 0.5], ["B", "1d", 0.5, 0.5, 0.5]], "relaxed_in": "r²SCAN", "starting_structure": "a calculated one from the Alexandria database"}, "ground_state": {"method": "r²SCAN", "program": "dft", "energy_above_hull_meV_per_atom": 25, "magnetic_order": "ferromagnetic"}, "notes_on_the_results": {"notes": ["The free electrons' plasma energy is 3.16 eV (3.5 across c and 2.2 along c). The plasmon is given for light polarised across c, where the crystal conducts best. That polarisation's ε₁ first rises through zero at 0.62 eV, but with an ε₂ of 19 that is too damped to count as a plasmon. The lowest zero that is sharp, or has little loss, is the plasmon at 14.36 eV.", "Up to 8 eV, the mean ε₂ of the transitions between bands has local peaks of 27 at 1.3 eV, 28 at 2.2 eV and 28 at 3.0 eV. For light polarised across c, the ε₂ of the transitions between bands is already over 1 at 0.3 eV, the lowest energy that is looked at, so no onset is given. A clear window, in which it stays under 1 just above the plasmon, is looked for only where the plasmon lies under 5 eV.", "At 633 nm, depending on the polarisation, it reflects 48% across c and 56% along c, a contrast of 7 points by the unrounded values.", "The absorption of a small sphere of it in water has no strong, clear peak between 0.5 and 5 eV, but rises to 48 μm² per μm³ by 5 eV. The sphere's plasmon needs ε₁ near −3.5 and a small ε₂.", "From 3.24 eV to 3.53 eV, ε₁ is negative for one polarisation and positive for another, and that is the widest of several such stretches. But to count as hyperbolic it has to be larger in size than ε₂ in both, and no such range is 0.05 eV wide. Within that stretch it comes nearest at 3.38 eV, where ε is 3.5 + 24i across c and −4.0 + 26i along c.", "The remaining notes are on the crystal's structure and ground state.", "DFT often gives a metal weak moments that the real one lacks, so this one's may not be real."]}, "run_times": {"this_property": ["r²SCAN single point with independent-particle optics (5 atoms, 1,458 k-points, 76 bands, k·p interpolation between the k-points, spin-polarised): 1.8 min on 4 vCPUs (AMD EPYC)."]}}